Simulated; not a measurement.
{"material": "amorphous Si₀.₈Hf₀.₂O₂ on 4H-SiC", "family": "amorphous insulators on GaN and silicon carbide", "design": {"channel": "4H-SiC", "host": "Si", "guest": "Hf", "share": 0.2, "nitrogen": 0}, "what": "one periodic stack of amorphous Si₀.₈Hf₀.₂O₂ and 4H-SiC(0001), with two interfaces", "formula": "Hf7C120H24O82Si148", "method": "Quenched from the melt with the learned potential PET-MAD, and partly relaxed in r²SCAN with the channel's inner planes held. The barriers use this stack's line-up, HSE06 edges for the channel, and dielectric-dependent PBE0 edges for the vibrating glass. The channel is two mirrored halves, whose backs are capped with hydrogen and face each other across a gap.", "check_against_measurements": {"summary": "Barriers for holes were compared with 18 photoemission values from three groups, mostly of simple oxides on GaN. A change of insulator within one group's values was 0.63 eV off, against 1.03 eV for predicting no change, but among the metal oxides alone it was hardly better than predicting no change. Barriers for electrons failed the same check (1.6 eV off, no better than no change), and oxynitrides, the interface's own dipole and the other properties are unchecked.", "properties": {"barrier for holes": {"bar": "missed, with an error in a change of 0.63 eV, where 0.5 was allowed and predicting no change gives 1.03", "least_change_taken_as_resolved": "0.65 eV"}}, "failed": {"barrier for electrons": "an error in a change of 1.63 eV, against a bar of 0.50 and 1.60 for predicting no change"}}, "known_limit": "Against 12 measured cases on GaN and SiC, ten of this method's conduction edges were within about 0.8 eV, as often high as low. MgO's was about 3 eV too low, and that of an oxide of Al and Ti 1.5 eV too high. So a change in the barrier for electrons between insulators was no better than predicting none.", "caveats": ["By our own rule, a cell is partly crystallised if its cations' strongest Bragg peak is over half a perfect crystal's. Glassy ones have 0.15 to 0.4 of it, and some lie between.", "The hybrid's gaps of these glasses can miss those of real films by about 2 eV either way. Silica's is 9.9 eV against a measured 8.9 (Afanas'ev and Stesmans, 2000), and MgO's barriers on GaN are 2.3 eV for holes and 0.1 for electrons, against a measured 1.2 and 2.8 (Supardan and colleagues, 2019)."], "against_photoemission": "This very pair wasn't compared. In the check's SiO₂ on 4H-SiC, the insulator's conduction edge over the channel's valence edge is 0.13 eV above one group's measured value, and the barrier for holes is 0.88 eV above one group's measured value. This design may miss by another amount.", "quench_ps": 13.8, "partly_crystallised": false, "strongest_bragg_peak_of_the_cations": 0.197, "barriers_ev": {"electrons": 2.547, "holes": 3.27}, "r2scan_gap_at_one_k_point_ev": 2.263, "largest_force_left_ev_angstrom": 0.097, "structure_from_learned_potential": {"lattice_angstrom": [[9.228, 5.328, 0.0], [-9.228, 5.328, 0.0], [0.0, 0.0, 46.522]], "sites_fractional": [["Si", 0.999, 0.5031, 0.5863], ["Si", 0.1592, 0.829, 0.5885], ["Si", 0.0063, 0.9994, 0.5892], ["Si", 0.1602, 0.3293, 0.5898], ["Si", 0.3342, 0.6656, 0.5893], ["Si", 0.3376, 0.1735, 0.5886], ["Si", 0.5007, 0.5025, 0.589], ["Si", 0.6651, 0.8408, 0.5883], ["Si", 0.4938, 0.0056, 0.5915], ["Si", 0.6708, 0.3405, 0.5889], ["Si", 0.8309, 0.6671, 0.5871], ["Si", 0.833, 0.1712, 0.5894], ["C", 0.1689, 0.668, 0.5754], ["C", 0.329, 0.0006, 0.5764], ["C", 0.1685, 0.1688, 0.5757], ["C", 0.3299, 0.4963, 0.5761], ["C", 0.4971, 0.8392, 0.5761], ["C", 0.5039, 0.3381, 0.5753], ["C", 0.6653, 0.6718, 0.5755], ["C", 0.8376, 0.0049, 0.5769], ["C", 0.6642, 0.1679, 0.5771], ["C", 0.8324, 0.5023, 0.5733], ["C", 0.997, 0.8323, 0.5742], ["C", 0.9982, 0.3342, 0.5752], ["Si", 0.1675, 0.6672, 0.5348], ["Si", 0.3327, 0.9998, 0.5353], ["Si", 0.1672, 0.1672, 0.535], ["Si", 0.3323, 0.4988, 0.5353], ["Si", 0.4991, 0.8349, 0.5353], ["Si", 0.5009, 0.3344, 0.5348], ["Si", 0.6663, 0.6676, 0.5348], ["Si", 0.8344, 0.0009, 0.5354], ["Si", 0.6659, 0.1665, 0.5355], ["Si", 0.8327, 0.5001, 0.5338], ["Si", 0.9994, 0.8332, 0.5343], ["Si", 0.9997, 0.3331, 0.5347], ["C", 0.1667, 0.5, 0.5215], ["C", 0.3333, 0.8333, 0.5215], ["C", 0.1667, 1.0, 0.5215], ["C", 0.3333, 0.3333, 0.5215], ["C", 0.5, 0.6667, 0.5215], ["C", 0.5, 0.1667, 0.5215], ["C", 0.6667, 0.5, 0.5215], ["C", 0.8333, 0.8333, 0.5215], ["C", 0.6667, 1.0, 0.5215], ["C", 0.8333, 0.3333, 0.5215], ["C", 0.0, 0.6667, 0.5215], ["C", 0.0, 0.1667, 0.5215], ["Si", 0.1667, 0.5, 0.4808], ["Si", 0.3333, 0.8333, 0.4808], ["Si", 0.1667, 1.0, 0.4808], ["Si", 0.3333, 0.3333, 0.4808], ["Si", 0.5, 0.6667, 0.4808], ["Si", 0.5, 0.1667, 0.4808], ["Si", 0.6667, 0.5, 0.4808], ["Si", 0.8333, 0.8333, 0.4808], ["Si", 0.6667, 1.0, 0.4808], ["Si", 0.8333, 0.3333, 0.4808], ["Si", 0.0, 0.6667, 0.4808], ["Si", 0.0, 0.1667, 0.4808], ["C", 0.1667, 0.6667, 0.4673], ["C", 0.3333, 0.0, 0.4673], ["C", 0.1667, 0.1667, 0.4673], ["C", 0.3333, 0.5, 0.4673], ["C", 0.5, 0.8333, 0.4673], ["C", 0.5, 0.3333, 0.4673], ["C", 0.6667, 0.6667, 0.4673], ["C", 0.8333, 0.0, 0.4673], ["C", 0.6667, 0.1667, 0.4673], ["C", 0.8333, 0.5, 0.4673], ["C", 0.0, 0.8333, 0.4673], ["C", 0.0, 0.3333, 0.4673], ["Si", 0.1667, 0.6667, 0.4267], ["Si", 0.3333, 0.0, 0.4267], ["Si", 0.1667, 0.1667, 0.4267], ["Si", 0.3333, 0.5, 0.4267], ["Si", 0.5, 0.8333, 0.4267], ["Si", 0.5, 0.3333, 0.4267], ["Si", 0.6667, 0.6667, 0.4267], ["Si", 0.8333, 0.0, 0.4267], ["Si", 0.6667, 0.1667, 0.4267], ["Si", 0.8333, 0.5, 0.4267], ["Si", 0.0, 0.8333, 0.4267], ["Si", 0.0, 0.3333, 0.4267], ["C", 1.0, 0.5, 0.4133], ["C", 0.1667, 0.8333, 0.4133], ["C", 0.0, 0.0, 0.4133], ["C", 0.1667, 0.3333, 0.4133], ["C", 0.3333, 0.6667, 0.4133], ["C", 0.3333, 0.1667, 0.4133], ["C", 0.5, 0.5, 0.4133], ["C", 0.6667, 0.8333, 0.4133], ["C", 0.5, 1.0, 0.4133], ["C", 0.6667, 0.3333, 0.4133], ["C", 0.8333, 0.6667, 0.4133], ["C", 0.8333, 0.1667, 0.4133], ["Si", 1.0, 0.5, 0.3726], ["Si", 0.1667, 0.8333, 0.3726], ["Si", 0.0, 0.0, 0.3726], ["Si", 0.1667, 0.3333, 0.3726], ["Si", 0.3333, 0.6667, 0.3726], ["Si", 0.3333, 0.1667, 0.3726], ["Si", 0.5, 0.5, 0.3726], ["Si", 0.6667, 0.8333, 0.3726], ["Si", 0.5, 1.0, 0.3726], ["Si", 0.6667, 0.3333, 0.3726], ["Si", 0.8333, 0.6667, 0.3726], ["Si", 0.8333, 0.1667, 0.3726], ["C", 0.1667, 0.6667, 0.359], ["C", 0.3333, 0.0, 0.359], ["C", 0.1667, 0.1667, 0.359], ["C", 0.3333, 0.5, 0.359], ["C", 0.5, 0.8333, 0.359], ["C", 0.5, 0.3333, 0.359], ["C", 0.6667, 0.6667, 0.359], ["C", 0.8333, 0.0, 0.359], ["C", 0.6667, 0.1667, 0.359], ["C", 0.8333, 0.5, 0.359], ["C", 0.0, 0.8333, 0.359], ["C", 0.0, 0.3333, 0.359], ["H", 0.1667, 0.6667, 0.336], ["H", 0.3333, 0.0, 0.336], ["H", 0.1667, 0.1667, 0.336], ["H", 0.3333, 0.5, 0.336], ["H", 0.5, 0.8333, 0.336], ["H", 0.5, 0.3333, 0.336], ["H", 0.6667, 0.6667, 0.336], ["H", 0.8333, 0.0, 0.336], ["H", 0.6667, 0.1667, 0.336], ["H", 0.8333, 0.5, 0.336], ["H", 0.0, 0.8333, 0.336], ["H", 0.0, 0.3333, 0.336], ["Si", 0.9985, 0.4991, 0.0004], ["Si", 0.1658, 0.8331, 0.007], ["Si", 0.9949, 0.998, 0.0001], ["Si", 0.1687, 0.3355, 0.9997], ["Si", 0.3359, 0.67, 0.0], ["Si", 0.3336, 0.1728, 0.9992], ["Si", 0.5029, 0.503, 0.0007], ["Si", 0.6603, 0.8335, 0.9984], ["Si", 0.5029, 0.0021, 0.0002], ["Si", 0.671, 0.3353, 0.9982], ["Si", 0.8292, 0.6581, 0.9969], ["Si", 0.8334, 0.1653, 1.0], ["C", 0.1673, 0.6669, 0.0138], ["C", 0.3331, 0.0037, 0.0124], ["C", 0.1646, 0.1659, 0.013], ["C", 0.3342, 0.502, 0.0136], ["C", 0.4981, 0.8349, 0.0145], ["C", 0.5018, 0.3342, 0.0131], ["C", 0.669, 0.6691, 0.0122], ["C", 0.8302, 0.9977, 0.0135], ["C", 0.6678, 0.1681, 0.0133], ["C", 0.8336, 0.4999, 0.014], ["C", 0.9966, 0.8301, 0.0123], ["C", 0.0017, 0.3333, 0.0131], ["Si", 0.1668, 0.6662, 0.0549], ["Si", 0.334, 0.0015, 0.0545], ["Si", 0.1662, 0.167, 0.0539], ["Si", 0.3338, 0.5005, 0.0541], ["Si", 0.5004, 0.8336, 0.0542], ["Si", 0.5008, 0.3338, 0.0538], ["Si", 0.6672, 0.6669, 0.0533], ["Si", 0.8322, 0.9996, 0.0539], ["Si", 0.6674, 0.1672, 0.0538], ["Si", 0.8325, 0.4996, 0.0539], ["Si", 0.9982, 0.832, 0.0543], ["Si", 1.0, 0.3329, 0.0539], ["C", 0.1667, 0.5, 0.0675], ["C", 0.3333, 0.8333, 0.0675], ["C", 0.1667, 1.0, 0.0675], ["C", 0.3333, 0.3333, 0.0675], ["C", 0.5, 0.6667, 0.0675], ["C", 0.5, 0.1667, 0.0675], ["C", 0.6667, 0.5, 0.0675], ["C", 0.8333, 0.8333, 0.0675], ["C", 0.6667, 1.0, 0.0675], ["C", 0.8333, 0.3333, 0.0675], ["C", 0.0, 0.6667, 0.0675], ["C", 0.0, 0.1667, 0.0675], ["Si", 0.1667, 0.5, 0.1082], ["Si", 0.3333, 0.8333, 0.1082], ["Si", 0.1667, 1.0, 0.1082], ["Si", 0.3333, 0.3333, 0.1082], ["Si", 0.5, 0.6667, 0.1082], ["Si", 0.5, 0.1667, 0.1082], ["Si", 0.6667, 0.5, 0.1082], ["Si", 0.8333, 0.8333, 0.1082], ["Si", 0.6667, 1.0, 0.1082], ["Si", 0.8333, 0.3333, 0.1082], ["Si", 0.0, 0.6667, 0.1082], ["Si", 0.0, 0.1667, 0.1082], ["C", 0.1667, 0.6667, 0.1218], ["C", 0.3333, 0.0, 0.1218], ["C", 0.1667, 0.1667, 0.1218], ["C", 0.3333, 0.5, 0.1218], ["C", 0.5, 0.8333, 0.1218], ["C", 0.5, 0.3333, 0.1218], ["C", 0.6667, 0.6667, 0.1218], ["C", 0.8333, 0.0, 0.1218], ["C", 0.6667, 0.1667, 0.1218], ["C", 0.8333, 0.5, 0.1218], ["C", 0.0, 0.8333, 0.1218], ["C", 0.0, 0.3333, 0.1218], ["Si", 0.1667, 0.6667, 0.1624], ["Si", 0.3333, 0.0, 0.1624], ["Si", 0.1667, 0.1667, 0.1624], ["Si", 0.3333, 0.5, 0.1624], ["Si", 0.5, 0.8333, 0.1624], ["Si", 0.5, 0.3333, 0.1624], ["Si", 0.6667, 0.6667, 0.1624], ["Si", 0.8333, 0.0, 0.1624], ["Si", 0.6667, 0.1667, 0.1624], ["Si", 0.8333, 0.5, 0.1624], ["Si", 0.0, 0.8333, 0.1624], ["Si", 0.0, 0.3333, 0.1624], ["C", 1.0, 0.5, 0.1758], ["C", 0.1667, 0.8333, 0.1758], ["C", 0.0, 0.0, 0.1758], ["C", 0.1667, 0.3333, 0.1758], ["C", 0.3333, 0.6667, 0.1758], ["C", 0.3333, 0.1667, 0.1758], ["C", 0.5, 0.5, 0.1758], ["C", 0.6667, 0.8333, 0.1758], ["C", 0.5, 1.0, 0.1758], ["C", 0.6667, 0.3333, 0.1758], ["C", 0.8333, 0.6667, 0.1758], ["C", 0.8333, 0.1667, 0.1758], ["Si", 1.0, 0.5, 0.2165], ["Si", 0.1667, 0.8333, 0.2165], ["Si", 0.0, 0.0, 0.2165], ["Si", 0.1667, 0.3333, 0.2165], ["Si", 0.3333, 0.6667, 0.2165], ["Si", 0.3333, 0.1667, 0.2165], ["Si", 0.5, 0.5, 0.2165], ["Si", 0.6667, 0.8333, 0.2165], ["Si", 0.5, 1.0, 0.2165], ["Si", 0.6667, 0.3333, 0.2165], ["Si", 0.8333, 0.6667, 0.2165], ["Si", 0.8333, 0.1667, 0.2165], ["C", 0.1667, 0.6667, 0.23], ["C", 0.3333, 0.0, 0.23], ["C", 0.1667, 0.1667, 0.23], ["C", 0.3333, 0.5, 0.23], ["C", 0.5, 0.8333, 0.23], ["C", 0.5, 0.3333, 0.23], ["C", 0.6667, 0.6667, 0.23], ["C", 0.8333, 0.0, 0.23], ["C", 0.6667, 0.1667, 0.23], ["C", 0.8333, 0.5, 0.23], ["C", 0.0, 0.8333, 0.23], ["C", 0.0, 0.3333, 0.23], ["H", 0.1667, 0.6667, 0.253], ["H", 0.3333, 0.0, 0.253], ["H", 0.1667, 0.1667, 0.253], ["H", 0.3333, 0.5, 0.253], ["H", 0.5, 0.8333, 0.253], ["H", 0.5, 0.3333, 0.253], ["H", 0.6667, 0.6667, 0.253], ["H", 0.8333, 0.0, 0.253], ["H", 0.6667, 0.1667, 0.253], ["H", 0.8333, 0.5, 0.253], ["H", 0.0, 0.8333, 0.253], ["H", 0.0, 0.3333, 0.253], ["O", 0.8372, 0.1808, 0.6256], ["Si", 0.1197, 0.4849, 0.7987], ["O", 0.9452, 0.7424, 0.7278], ["O", 0.9815, 0.5053, 0.6209], ["O", 0.0509, 0.8629, 0.8228], ["O", 0.4572, 0.1432, 0.7843], ["O", 0.2425, 0.9972, 0.6611], ["Si", 0.8477, 0.1643, 0.9309], ["O", 0.9665, 0.8301, 0.6695], ["Si", 0.8452, 0.5129, 0.6354], ["O", 0.0245, 0.3843, 0.6665], ["O", 0.9804, 0.9815, 0.9657], ["Si", 0.9729, 0.9689, 0.9313], ["O", 0.6756, 0.7925, 0.7286], ["O", 0.3335, 0.6798, 0.9653], ["O", 0.2535, 0.2031, 0.782], ["O", 0.0467, 0.0395, 0.8611], ["Si", 0.7099, 0.8897, 0.9025], ["O", 0.6757, 0.0726, 0.6989], ["Si", 0.8983, 0.8325, 0.809], ["O", 0.3641, 0.1912, 0.6233], ["O", 0.8637, 0.9592, 0.8185], ["O", 0.7084, 0.1968, 0.8098], ["Hf", 0.5684, 0.5786, 0.8311], ["O", 0.1871, 0.9482, 0.7611], ["Si", 0.8997, 0.0375, 0.8494], ["O", 0.4953, 0.0022, 0.9657], ["O", 0.3489, 0.6569, 0.6237], ["O", 0.6532, 0.8519, 0.6232], ["O", 0.827, 0.6408, 0.9624], ["O", 0.4348, 0.5455, 0.7379], ["Hf", 0.4608, 0.8421, 0.94], ["O", 0.3702, 0.161, 0.7318], ["O", 0.1952, 0.3403, 0.9643], ["O", 0.5807, 0.373, 0.8418], ["O", 0.9132, 0.8416, 0.7753], ["O", 0.5497, 0.7506, 0.9095], ["O", 0.4325, 0.3698, 0.6991], ["O", 0.1877, 0.6727, 0.6783], ["O", 0.0172, 0.5001, 0.7152], ["O", 0.8168, 0.8383, 0.9176], ["Si", 0.0295, 0.5249, 0.6814], ["Hf", 0.51, 0.6675, 0.6479], ["O", 0.0068, 0.505, 0.9662], ["O", 0.4786, 0.9326, 0.8051], ["O", 0.3218, 0.3095, 0.8396], ["Si", 0.3185, 0.1139, 0.7649], ["O", 0.7798, 0.3308, 0.861], ["Hf", 0.6991, 0.9887, 0.6634], ["O", 0.6935, 0.8043, 0.6728], ["O", 0.3355, 0.1988, 0.964], ["O", 0.8398, 0.16, 0.9655], ["O", 0.6975, 0.367, 0.6242], ["O", 0.1317, 0.8135, 0.623], ["Si", 0.4252, 0.7605, 0.8032], ["Si", 0.0401, 0.3855, 0.7337], ["O", 0.4684, 0.8313, 0.6678], ["O", 0.0827, 0.4569, 0.765], ["Si", 0.3483, 0.7195, 0.6898], ["Si", 0.4119, 0.233, 0.8511], ["O", 0.4868, 0.0331, 0.6276], ["Si", 0.6529, 0.3551, 0.8736], ["O", 0.4886, 0.4903, 0.965], ["O", 0.0322, 0.9921, 0.6236], ["O", 0.1408, 0.85, 0.8745], ["O", 0.4567, 0.467, 0.7968], ["O", 0.6433, 0.2827, 0.7203], ["O", 0.125, 0.2998, 0.6248], ["Hf", 0.5779, 0.5632, 0.9138], ["O", 0.3033, 0.0677, 0.8418], ["Si", 0.3449, 0.4483, 0.7113], ["O", 0.8889, 0.5314, 0.6689], ["Si", 0.5152, 0.7223, 0.7407], ["O", 0.0108, 0.6606, 0.9157], ["O", 0.5659, 0.5709, 0.8741], ["O", 0.4868, 0.2215, 0.8813], ["O", 0.8659, 0.3115, 0.9191], ["O", 0.6322, 0.8305, 0.9646], ["O", 0.0021, 0.9968, 0.7276], ["Si", 0.7078, 0.1718, 0.7275], ["O", 0.9656, 0.1135, 0.9206], ["O", 0.3671, 0.5669, 0.6841], ["O", 0.8809, 0.2432, 0.7335], ["O", 0.6303, 0.0817, 0.7568], ["O", 0.4931, 0.1889, 0.675], ["Si", 0.3004, 0.3353, 0.8048], ["O", 0.491, 0.7118, 0.829], ["Si", 0.5729, 0.0874, 0.7891], ["Si", 0.9878, 0.2457, 0.6469], ["O", 0.2975, 0.8459, 0.9191], ["O", 0.9197, 0.1024, 0.6668], ["O", 0.7613, 0.9364, 0.8701], ["O", 0.8309, 0.6478, 0.6223], ["O", 0.5007, 0.7536, 0.7736], ["Si", 0.487, 0.2518, 0.707], ["O", 0.9093, 0.1922, 0.8452], ["O", 0.1736, 0.3733, 0.8073], ["O", 0.1726, 0.3652, 0.7193], ["O", 0.1035, 0.9443, 0.922], ["O", 0.3823, 0.3897, 0.9184], ["Si", 0.1405, 0.8207, 0.9089], ["O", 0.4009, 0.7601, 0.7225], ["O", 0.9709, 0.4325, 0.8172], ["O", 0.7029, 0.462, 0.902], ["O", 0.6933, 0.0184, 0.9187], ["O", 0.2473, 0.6531, 0.8029], ["Hf", 0.8565, 0.8342, 0.7043], ["Si", 0.3406, 0.3453, 0.9515], ["Si", 0.3995, 0.1013, 0.6472], ["O", 0.769, 0.679, 0.8196], ["Si", 0.8409, 0.2874, 0.8326], ["O", 0.513, 0.5172, 0.6239], ["Si", 0.0234, 0.8845, 0.7487], ["Si", 0.1348, 0.955, 0.8508], ["O", 0.6893, 0.347, 0.9639], ["Si", 0.0851, 0.9042, 0.6455], ["Hf", 0.8636, 0.4868, 0.9371]]}, "structure_after_r2scan": {"lattice_angstrom": [[9.228, 5.328, 0.0], [-9.228, 5.328, 0.0], [0.0, 0.0, 46.522]], "sites_fractional": [["Si", 0.9994, 0.5014, 0.5865], ["Si", 0.1597, 0.8278, 0.5885], ["Si", 0.006, 0.9972, 0.5893], ["Si", 0.1596, 0.3269, 0.5898], ["Si", 0.334, 0.6634, 0.5895], ["Si", 0.3377, 0.1711, 0.5887], ["Si", 0.5001, 0.4996, 0.5889], ["Si", 0.6648, 0.8381, 0.5885], ["Si", 0.4936, 0.0027, 0.5912], ["Si", 0.6705, 0.3381, 0.589], ["Si", 0.8311, 0.665, 0.5874], ["Si", 0.8326, 0.1687, 0.5894], ["C", 0.169, 0.6665, 0.5755], ["C", 0.329, 0.9988, 0.5762], ["C", 0.1685, 0.1669, 0.5759], ["C", 0.3295, 0.4943, 0.5762], ["C", 0.4972, 0.837, 0.5762], ["C", 0.5035, 0.3359, 0.5754], ["C", 0.6654, 0.6697, 0.5757], ["C", 0.8372, 0.0026, 0.577], ["C", 0.6642, 0.166, 0.5771], ["C", 0.8326, 0.5005, 0.5734], ["C", 0.9968, 0.8305, 0.5743], ["C", 0.9981, 0.3327, 0.5753], ["Si", 0.1676, 0.6669, 0.5349], ["Si", 0.3326, 0.9994, 0.5353], ["Si", 0.1673, 0.1669, 0.5352], ["Si", 0.3321, 0.4982, 0.5354], ["Si", 0.4989, 0.8344, 0.5354], ["Si", 0.5009, 0.3341, 0.5349], ["Si", 0.6664, 0.6673, 0.535], ["Si", 0.8344, 0.0004, 0.5354], ["Si", 0.6659, 0.1662, 0.5355], ["Si", 0.8327, 0.4999, 0.534], ["Si", 0.9992, 0.8328, 0.5345], ["Si", 0.9997, 0.3329, 0.5348], ["C", 0.1667, 0.5, 0.5215], ["C", 0.3333, 0.8333, 0.5215], ["C", 0.1667, 1.0, 0.5215], ["C", 0.3333, 0.3333, 0.5215], ["C", 0.5, 0.6667, 0.5215], ["C", 0.5, 0.1667, 0.5215], ["C", 0.6667, 0.5, 0.5215], ["C", 0.8333, 0.8333, 0.5215], ["C", 0.6667, 1.0, 0.5215], ["C", 0.8333, 0.3333, 0.5215], ["C", 0.0, 0.6667, 0.5215], ["C", 0.0, 0.1667, 0.5215], ["Si", 0.1667, 0.5, 0.4808], ["Si", 0.3333, 0.8333, 0.4808], ["Si", 0.1667, 1.0, 0.4808], ["Si", 0.3333, 0.3333, 0.4808], ["Si", 0.5, 0.6667, 0.4808], ["Si", 0.5, 0.1667, 0.4808], ["Si", 0.6667, 0.5, 0.4808], ["Si", 0.8333, 0.8333, 0.4808], ["Si", 0.6667, 1.0, 0.4808], ["Si", 0.8333, 0.3333, 0.4808], ["Si", 0.0, 0.6667, 0.4808], ["Si", 0.0, 0.1667, 0.4808], ["C", 0.1667, 0.6667, 0.4673], ["C", 0.3333, 0.0, 0.4673], ["C", 0.1667, 0.1667, 0.4673], ["C", 0.3333, 0.5, 0.4673], ["C", 0.5, 0.8333, 0.4673], ["C", 0.5, 0.3333, 0.4673], ["C", 0.6667, 0.6667, 0.4673], ["C", 0.8333, 0.0, 0.4673], ["C", 0.6667, 0.1667, 0.4673], ["C", 0.8333, 0.5, 0.4673], ["C", 0.0, 0.8333, 0.4673], ["C", 0.0, 0.3333, 0.4673], ["Si", 0.1667, 0.6667, 0.4267], ["Si", 0.3333, 0.0, 0.4267], ["Si", 0.1667, 0.1667, 0.4267], ["Si", 0.3333, 0.5, 0.4267], ["Si", 0.5, 0.8333, 0.4267], ["Si", 0.5, 0.3333, 0.4267], ["Si", 0.6667, 0.6667, 0.4267], ["Si", 0.8333, 0.0, 0.4267], ["Si", 0.6667, 0.1667, 0.4267], ["Si", 0.8333, 0.5, 0.4267], ["Si", 0.0, 0.8333, 0.4267], ["Si", 0.0, 0.3333, 0.4267], ["C", 1.0, 0.5, 0.4133], ["C", 0.1667, 0.8333, 0.4133], ["C", 0.0, 0.0, 0.4133], ["C", 0.1667, 0.3333, 0.4133], ["C", 0.3333, 0.6667, 0.4133], ["C", 0.3333, 0.1667, 0.4133], ["C", 0.5, 0.5, 0.4133], ["C", 0.6667, 0.8333, 0.4133], ["C", 0.5, 1.0, 0.4133], ["C", 0.6667, 0.3333, 0.4133], ["C", 0.8333, 0.6667, 0.4133], ["C", 0.8333, 0.1667, 0.4133], ["Si", 1.0, 0.5, 0.3726], ["Si", 0.1667, 0.8333, 0.3726], ["Si", 0.0, 0.0, 0.3726], ["Si", 0.1667, 0.3333, 0.3726], ["Si", 0.3333, 0.6667, 0.3726], ["Si", 0.3333, 0.1667, 0.3726], ["Si", 0.5, 0.5, 0.3726], ["Si", 0.6667, 0.8333, 0.3726], ["Si", 0.5, 1.0, 0.3726], ["Si", 0.6667, 0.3333, 0.3726], ["Si", 0.8333, 0.6667, 0.3726], ["Si", 0.8333, 0.1667, 0.3726], ["C", 0.1667, 0.6667, 0.359], ["C", 0.3333, 0.0, 0.359], ["C", 0.1667, 0.1667, 0.359], ["C", 0.3333, 0.5, 0.359], ["C", 0.5, 0.8333, 0.359], ["C", 0.5, 0.3333, 0.359], ["C", 0.6667, 0.6667, 0.359], ["C", 0.8333, 0.0, 0.359], ["C", 0.6667, 0.1667, 0.359], ["C", 0.8333, 0.5, 0.359], ["C", 0.0, 0.8333, 0.359], ["C", 0.0, 0.3333, 0.359], ["H", 0.1667, 0.6667, 0.336], ["H", 0.3333, 0.0, 0.336], ["H", 0.1667, 0.1667, 0.336], ["H", 0.3333, 0.5, 0.336], ["H", 0.5, 0.8333, 0.336], ["H", 0.5, 0.3333, 0.336], ["H", 0.6667, 0.6667, 0.336], ["H", 0.8333, 0.0, 0.336], ["H", 0.6667, 0.1667, 0.336], ["H", 0.8333, 0.5, 0.336], ["H", 0.0, 0.8333, 0.336], ["H", 0.0, 0.3333, 0.336], ["Si", 0.9991, 0.4977, 0.0007], ["Si", 0.1662, 0.832, 0.0068], ["Si", 0.9975, 0.9978, 0.0004], ["Si", 0.1686, 0.3338, 0.0002], ["Si", 0.3365, 0.6688, 0.0002], ["Si", 0.3335, 0.1706, 0.9999], ["Si", 0.5024, 0.5011, 0.0004], ["Si", 0.6623, 0.8328, 0.9987], ["Si", 0.5034, 0.0004, 0.0002], ["Si", 0.6714, 0.3343, 0.9982], ["Si", 0.8303, 0.6574, 0.9972], ["Si", 0.8345, 0.1641, 0.9999], ["C", 0.1678, 0.6658, 0.0138], ["C", 0.3338, 0.0022, 0.0125], ["C", 0.1651, 0.1648, 0.0136], ["C", 0.3347, 0.501, 0.0136], ["C", 0.4991, 0.8338, 0.0146], ["C", 0.5024, 0.3334, 0.0132], ["C", 0.6688, 0.6673, 0.0121], ["C", 0.8321, 0.9973, 0.0135], ["C", 0.6686, 0.167, 0.013], ["C", 0.8342, 0.4987, 0.0141], ["C", 0.9972, 0.8293, 0.0127], ["C", 0.0017, 0.3319, 0.0133], ["Si", 0.1668, 0.6662, 0.0548], ["Si", 0.3339, 0.001, 0.0545], ["Si", 0.1662, 0.1668, 0.054], ["Si", 0.334, 0.5005, 0.054], ["Si", 0.5005, 0.8334, 0.0542], ["Si", 0.501, 0.3337, 0.0537], ["Si", 0.6669, 0.6663, 0.0532], ["Si", 0.8325, 0.9995, 0.0538], ["Si", 0.6676, 0.1669, 0.0536], ["Si", 0.8326, 0.4993, 0.0538], ["Si", 0.9984, 0.8317, 0.0544], ["Si", 0.9999, 0.3324, 0.0539], ["C", 0.1667, 0.5, 0.0675], ["C", 0.3333, 0.8333, 0.0675], ["C", 0.1667, 1.0, 0.0675], ["C", 0.3333, 0.3333, 0.0675], ["C", 0.5, 0.6667, 0.0675], ["C", 0.5, 0.1667, 0.0675], ["C", 0.6667, 0.5, 0.0675], ["C", 0.8333, 0.8333, 0.0675], ["C", 0.6667, 1.0, 0.0675], ["C", 0.8333, 0.3333, 0.0675], ["C", 0.0, 0.6667, 0.0675], ["C", 0.0, 0.1667, 0.0675], ["Si", 0.1667, 0.5, 0.1082], ["Si", 0.3333, 0.8333, 0.1082], ["Si", 0.1667, 1.0, 0.1082], ["Si", 0.3333, 0.3333, 0.1082], ["Si", 0.5, 0.6667, 0.1082], ["Si", 0.5, 0.1667, 0.1082], ["Si", 0.6667, 0.5, 0.1082], ["Si", 0.8333, 0.8333, 0.1082], ["Si", 0.6667, 1.0, 0.1082], ["Si", 0.8333, 0.3333, 0.1082], ["Si", 0.0, 0.6667, 0.1082], ["Si", 0.0, 0.1667, 0.1082], ["C", 0.1667, 0.6667, 0.1218], ["C", 0.3333, 0.0, 0.1218], ["C", 0.1667, 0.1667, 0.1218], ["C", 0.3333, 0.5, 0.1218], ["C", 0.5, 0.8333, 0.1218], ["C", 0.5, 0.3333, 0.1218], ["C", 0.6667, 0.6667, 0.1218], ["C", 0.8333, 0.0, 0.1218], ["C", 0.6667, 0.1667, 0.1218], ["C", 0.8333, 0.5, 0.1218], ["C", 0.0, 0.8333, 0.1218], ["C", 0.0, 0.3333, 0.1218], ["Si", 0.1667, 0.6667, 0.1624], ["Si", 0.3333, 0.0, 0.1624], ["Si", 0.1667, 0.1667, 0.1624], ["Si", 0.3333, 0.5, 0.1624], ["Si", 0.5, 0.8333, 0.1624], ["Si", 0.5, 0.3333, 0.1624], ["Si", 0.6667, 0.6667, 0.1624], ["Si", 0.8333, 0.0, 0.1624], ["Si", 0.6667, 0.1667, 0.1624], ["Si", 0.8333, 0.5, 0.1624], ["Si", 0.0, 0.8333, 0.1624], ["Si", 0.0, 0.3333, 0.1624], ["C", 1.0, 0.5, 0.1758], ["C", 0.1667, 0.8333, 0.1758], ["C", 0.0, 0.0, 0.1758], ["C", 0.1667, 0.3333, 0.1758], ["C", 0.3333, 0.6667, 0.1758], ["C", 0.3333, 0.1667, 0.1758], ["C", 0.5, 0.5, 0.1758], ["C", 0.6667, 0.8333, 0.1758], ["C", 0.5, 1.0, 0.1758], ["C", 0.6667, 0.3333, 0.1758], ["C", 0.8333, 0.6667, 0.1758], ["C", 0.8333, 0.1667, 0.1758], ["Si", 1.0, 0.5, 0.2165], ["Si", 0.1667, 0.8333, 0.2165], ["Si", 0.0, 0.0, 0.2165], ["Si", 0.1667, 0.3333, 0.2165], ["Si", 0.3333, 0.6667, 0.2165], ["Si", 0.3333, 0.1667, 0.2165], ["Si", 0.5, 0.5, 0.2165], ["Si", 0.6667, 0.8333, 0.2165], ["Si", 0.5, 1.0, 0.2165], ["Si", 0.6667, 0.3333, 0.2165], ["Si", 0.8333, 0.6667, 0.2165], ["Si", 0.8333, 0.1667, 0.2165], ["C", 0.1667, 0.6667, 0.23], ["C", 0.3333, 0.0, 0.23], ["C", 0.1667, 0.1667, 0.23], ["C", 0.3333, 0.5, 0.23], ["C", 0.5, 0.8333, 0.23], ["C", 0.5, 0.3333, 0.23], ["C", 0.6667, 0.6667, 0.23], ["C", 0.8333, 0.0, 0.23], ["C", 0.6667, 0.1667, 0.23], ["C", 0.8333, 0.5, 0.23], ["C", 0.0, 0.8333, 0.23], ["C", 0.0, 0.3333, 0.23], ["H", 0.1667, 0.6667, 0.253], ["H", 0.3333, 0.0, 0.253], ["H", 0.1667, 0.1667, 0.253], ["H", 0.3333, 0.5, 0.253], ["H", 0.5, 0.8333, 0.253], ["H", 0.5, 0.3333, 0.253], ["H", 0.6667, 0.6667, 0.253], ["H", 0.8333, 0.0, 0.253], ["H", 0.6667, 0.1667, 0.253], ["H", 0.8333, 0.5, 0.253], ["H", 0.0, 0.8333, 0.253], ["H", 0.0, 0.3333, 0.253], ["O", 0.8366, 0.1762, 0.6255], ["Si", 0.1188, 0.465, 0.7983], ["O", 0.9428, 0.7249, 0.7266], ["O", 0.9822, 0.5034, 0.6212], ["O", 0.0527, 0.8439, 0.8235], ["O", 0.4527, 0.1223, 0.7839], ["O", 0.2416, 0.9947, 0.6613], ["Si", 0.8562, 0.1636, 0.9308], ["O", 0.9678, 0.8251, 0.6697], ["Si", 0.8452, 0.5089, 0.6356], ["O", 0.0202, 0.3761, 0.6665], ["O", 0.9918, 0.983, 0.966], ["Si", 0.9887, 0.975, 0.9316], ["O", 0.6708, 0.768, 0.7288], ["O", 0.3379, 0.6786, 0.9653], ["O", 0.2515, 0.1835, 0.7812], ["O", 0.0518, 0.0288, 0.8603], ["Si", 0.7213, 0.8826, 0.9031], ["O", 0.6736, 0.0573, 0.6996], ["Si", 0.898, 0.8088, 0.8101], ["O", 0.3658, 0.1866, 0.6234], ["O", 0.8692, 0.9417, 0.8177], ["O", 0.7021, 0.1766, 0.8104], ["Hf", 0.5618, 0.5575, 0.8309], ["O", 0.182, 0.9257, 0.7612], ["Si", 0.9018, 0.0199, 0.8486], ["O", 0.4963, 0.997, 0.9656], ["O", 0.3502, 0.6538, 0.6238], ["O", 0.6513, 0.8456, 0.6235], ["O", 0.8287, 0.6379, 0.9628], ["O", 0.4257, 0.5254, 0.7381], ["Hf", 0.469, 0.8391, 0.9403], ["O", 0.3647, 0.1359, 0.7311], ["O", 0.1933, 0.3363, 0.965], ["O", 0.5846, 0.3578, 0.8413], ["O", 0.9067, 0.7981, 0.7764], ["O", 0.5629, 0.7411, 0.9103], ["O", 0.4283, 0.3521, 0.6998], ["O", 0.1859, 0.6612, 0.6796], ["O", 0.0105, 0.4847, 0.7156], ["O", 0.8354, 0.8441, 0.9183], ["Si", 0.0257, 0.5155, 0.6819], ["Hf", 0.5093, 0.6607, 0.6477], ["O", 0.0076, 0.5012, 0.9664], ["O", 0.4744, 0.9131, 0.805], ["O", 0.3267, 0.2952, 0.8385], ["Si", 0.314, 0.0914, 0.7644], ["O", 0.7817, 0.3151, 0.8611], ["Hf", 0.6986, 0.9806, 0.6632], ["O", 0.6939, 0.7978, 0.673], ["O", 0.3335, 0.1935, 0.9647], ["O", 0.8419, 0.1574, 0.9653], ["O", 0.6978, 0.3632, 0.6244], ["O", 0.1327, 0.8119, 0.623], ["Si", 0.4226, 0.7416, 0.8032], ["Si", 0.0368, 0.3701, 0.7334], ["O", 0.4663, 0.8212, 0.6686], ["O", 0.0857, 0.4417, 0.7644], ["Si", 0.3472, 0.7075, 0.6905], ["Si", 0.4159, 0.219, 0.8508], ["O", 0.4847, 0.0249, 0.6274], ["Si", 0.6565, 0.3426, 0.8733], ["O", 0.4845, 0.4839, 0.9645], ["O", 0.0312, 0.9891, 0.6239], ["O", 0.1455, 0.8414, 0.8751], ["O", 0.4569, 0.4498, 0.7957], ["O", 0.6396, 0.2663, 0.7211], ["O", 0.1239, 0.2955, 0.6248], ["Hf", 0.5653, 0.5413, 0.9124], ["O", 0.3073, 0.0539, 0.8415], ["Si", 0.3401, 0.432, 0.7109], ["O", 0.8866, 0.5246, 0.6693], ["Si", 0.5109, 0.702, 0.741], ["O", 0.0166, 0.6624, 0.9174], ["O", 0.5356, 0.5369, 0.8733], ["O", 0.4902, 0.2098, 0.8813], ["O", 0.8695, 0.3099, 0.9194], ["O", 0.6368, 0.8315, 0.9649], ["O", 0.9915, 0.9761, 0.7309], ["Si", 0.7049, 0.1559, 0.728], ["O", 0.981, 0.1205, 0.9214], ["O", 0.3669, 0.5552, 0.6842], ["O", 0.8778, 0.2282, 0.7343], ["O", 0.6289, 0.0633, 0.7572], ["O", 0.4941, 0.177, 0.6749], ["Si", 0.3007, 0.3168, 0.8036], ["O", 0.4902, 0.6948, 0.8291], ["Si", 0.5691, 0.068, 0.7892], ["Si", 0.986, 0.239, 0.6468], ["O", 0.3055, 0.8418, 0.9191], ["O", 0.9189, 0.0964, 0.667], ["O", 0.7669, 0.9179, 0.87], ["O", 0.8313, 0.6444, 0.6227], ["O", 0.4991, 0.7339, 0.7739], ["Si", 0.4838, 0.2342, 0.7072], ["O", 0.9053, 0.1716, 0.8448], ["O", 0.1732, 0.3534, 0.8067], ["O", 0.1669, 0.3488, 0.7181], ["O", 0.1197, 0.9497, 0.9223], ["O", 0.371, 0.3714, 0.9184], ["Si", 0.149, 0.8196, 0.9096], ["O", 0.3989, 0.7447, 0.7233], ["O", 0.9687, 0.4109, 0.8165], ["O", 0.7037, 0.4563, 0.9007], ["O", 0.7055, 0.0148, 0.9179], ["O", 0.2453, 0.6329, 0.8033], ["Hf", 0.8551, 0.8225, 0.7047], ["Si", 0.3353, 0.337, 0.9519], ["Si", 0.3989, 0.0939, 0.6469], ["O", 0.768, 0.6628, 0.8235], ["Si", 0.8386, 0.2682, 0.8323], ["O", 0.5116, 0.5109, 0.6239], ["Si", 0.0163, 0.8587, 0.7495], ["Si", 0.1386, 0.9422, 0.8507], ["O", 0.6893, 0.3465, 0.9638], ["Si", 0.0847, 0.901, 0.6455], ["Hf", 0.8664, 0.486, 0.9377]]}, "definitions": "The barrier for holes is the channel's valence edge less the insulator's, and that for electrons is the insulator's conduction edge less the channel's. By our own rule, the glass's valence edge passes over one filled level for every 20 anions, which in oxides usually puts it 0.2 to 0.7 eV under the highest, and with nitrogen can put it further. Its conduction edge passes over up to as many empty levels that are spread over fewer than ten atoms.", "run_times": ["r²SCAN and HSE06 on the channel's crystal (8 atoms): 8 s on 16 vCPUs (Intel Xeon).", "melt, quench and vibrations of the glass with PET-MAD, 6 runs (105 atoms): 878 to 936 s each on 4 vCPUs (Intel Xeon).", "r²SCAN relaxation of the glass in the DFT code, 6 runs (105 atoms): 92 to 231 s each on 16 vCPUs (AMD EPYC, Intel Xeon).", "levels of the glass in the DFT code, once with HSE06 and twice with dielectric-dependent PBE0, 6 runs (105 atoms): 227 to 608 s each on 16 vCPUs (AMD EPYC, Intel Xeon).", "melt and quench of the insulator on the channel with PET-MAD, 10 runs (285 atoms): 729 to 2,213 s each on 16 vCPUs (AMD EPYC, Intel Xeon).", "r²SCAN relaxation of the stack in the DFT code, 10 runs (381 atoms): 164 to 324 s each on 16 vCPUs (AMD EPYC, Intel Xeon)."]}